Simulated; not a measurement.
{"formula": "BaCa2LaRh", "space_group": "P4/mmm", "property": "electric field gradients and quadrupole couplings", "method": {"name": "r²SCAN", "program": "dft", "known_error": "In our tests on 74 crystals, none a known magnet or with a U, 83 quadrupole couplings lay typically 10% from the measured ones, but small ones can be far off, and in four salts with nearly degenerate d orbitals Fe's Mössbauer splittings were mostly 1.6 to 3 times too large."}, "notes": ["The gradients are for atoms at rest. Vzz is the tensor's principal value of largest size. A coupling is the size of eQVzz/h, for the isotope's tabulated quadrupole moment Q (Stone, IAEA, INDC(NDS)-0833, 2021)."], "caution": "Some of these results are doubtful; see the notes after them.", "values": {"sites": {"Ba": {"Vzz_1e21_V_per_m2": -0.21, "asymmetry": 0.0, "isotope": "137Ba", "quadrupole_coupling_size_MHz": 1.22, "highest_NQR_line_MHz": 0.609}, "Ca": {"Vzz_1e21_V_per_m2": -5.15, "asymmetry": 0.07, "isotope": "43Ca", "quadrupole_coupling_size_MHz": 5.08, "highest_NQR_line_MHz": 1.09}, "La": {"Vzz_1e21_V_per_m2": -5.37, "asymmetry": 0.0, "Vzz_axis": "along c (towards a neighbouring Rh)", "isotope": "139La", "quadrupole_coupling_size_MHz": 26.7, "highest_NQR_line_MHz": 5.73}, "Rh": {"Vzz_1e21_V_per_m2": 13.7, "asymmetry": 0.0}}}, "structure": {"cell": {"a": 5.904, "c": 5.445}, "sites": [["Ba", "1a", 0, 0, 0], ["Ca", "2e", 0, 0.5, 0.5], ["La", "1c", 0.5, 0.5, 0], ["Rh", "1d", 0.5, 0.5, 0.5]], "relaxed_in": "r²SCAN", "starting_structure": "a calculated one from the Alexandria database"}, "ground_state": {"method": "r²SCAN", "program": "dft", "energy_above_hull_meV_per_atom": 31, "magnetic_order": "ferromagnetic", "kind_of_order_is_decided_in_this_method": false}, "notes_on_the_results": {"notes": ["The run for the nuclei lost most of the crystal's weak moments, so its values aren't those of the magnetic state.", "At Ba, Ca and Rh, a coarser mesh of k-points may change the gradient by up to a quarter, or by 0.04 × 10²¹ V/m² where it is small.", "The remaining notes are on the crystal's structure and ground state.", "The magnetic order is undecided, since the lowest states are too close to rank with confidence. DFT often gives a metal weak moments that the real one lacks, so this one's may not be real."]}, "run_times": {"this_property": ["r²SCAN single point with electric field gradients (5 atoms, 2,000 k-points, spin-polarised): 60 s on 16 vCPUs (AMD EPYC).", "r²SCAN single point with electric field gradients (5 atoms, 972 k-points, spin-polarised): 2.1 min on 4 vCPUs (AMD EPYC).", "Together these used 25 vCPU-minutes."]}}